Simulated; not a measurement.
{"formula": "CdP4", "space_group": "P2_1/c", "property": "point defect", "of": {"defect": "Cd vacancy"}, "method": {"name": "HSE06 supercell at one k-point, with the atoms held where r²SCAN left them after a search in PBEsol, and corrected for its size", "program": "VASP 6.6.1, with our DFT code for the band gap and the permittivities, and pydefect 0.10.1 for the correction"}, "notes": ["Charges from +2 to −2 were calculated, in a supercell of 50 atoms whose images lie 10.0 Å apart. There, at one mean-value k-point, away from Γ, VASP relaxed eleven defect structures with PBEsol, and then, with r²SCAN, the best at each charge that the defect held. A relaxation stops, often at its first step in the second functional, once it is predicted to gain under 4 meV more in the first or 8 meV in the second, and that gain is counted. One that runs out of steps may have up to 50 meV left. The size correction (after Kumagai and Oba) uses a static permittivity of 16 to 26 by axis.", "VASP then ran HSE06 on one of the defect's structures and on the perfect cell, with the atoms held. Those are the states that were stable in r²SCAN or might become so, and the hybrid hasn't tested any other charge. The valence-band top is the perfect cell's highest level, moved by r²SCAN's step from its k-point to the true top, and the gap of 1.0 eV is HSE06's by our DFT code."], "caution": "Some of these results are doubtful; see the notes after them.", "structure": {"cell": {"a": 5.289, "b": 5.176, "c": 7.66, "beta": 99.41}, "sites": [["Cd", "2a", 0, 0, 0], ["P", "4e", 0.2623, 0.2104, 0.7519], ["P", "4e", 0.3995, 0.602, 0.1003]], "relaxed_in": "r²SCAN", "starting_structure": "a measured one from the Crystallography Open Database"}, "values": {"host_band_gap_eV": 1.03, "stable_charges": null, "transition_levels": [{"charges": "0/-1", "above_valence_band_eV": null, "below_conduction_band_eV": null}, {"charges": "-1/-2", "above_valence_band_eV": null, "below_conduction_band_eV": null}]}, "ground_state": {"method": "r²SCAN", "program": "our DFT code", "energy_above_hull_meV_per_atom": 0, "magnetic_order": "none"}, "repeats": [{"of": "the study of a defect in HSE06", "report": ["Where the record gives no value, any figure that this repeat has for it isn't a value either.", "Our DFT code repeated one HSE06 run for each charge that counts, on the structure that was picked from VASP's runs, with its own PAW files. Counting from the valence-band top, it has (0/−1) not settled (not settled); (−1/−2) not settled (not settled). VASP's values are in brackets. The gap, the step from the supercell's k-point to the true valence-band top and the permittivity weren't repeated. Our DFT code's orbitals weren't examined, so VASP's runs decide which states count."], "run_times": {"this_calculation": ["Our DFT code, HSE06 single point, 2 runs (1 k-point): 26 s (49 atoms, charged cell) and 33 s (50 atoms) on 16 vCPUs (AMD EPYC).", "pydefect, finite-size charge corrections: 2 s on 4 vCPUs (AMD EPYC).", "Our DFT code, r²SCAN single point with band energies (10 atoms, 90 k-points, bands at 26 k-points): 13 s on 4 vCPUs (AMD EPYC).", "Together these used 17 vCPU-minutes."]}}], "notes_on_the_results": {"notes": ["As the Fermi level rises through the gap, the defect's charge seems to go from 0 to −1, then −2. (0/−1) isn't settled: at a charge of 0, a further hole may well be held like the one before it, but this method can't show by how much. (−1/−2) isn't settled: at a charge of −1, its hole might trap itself in so polar a crystal, and no distortion that would trap it was calculated. It isn't known whether the defect can turn positive.", "Counting from the valence-band top, the study from r²SCAN's energies, in the same gap, has (0/−1) not settled; (−1/−2) not settled. Not all of that study's levels are settled.", "At a charge of −2, its 6 nearest P (at first 2.65 to 2.96 Å away) move about 0.1 Å inwards.", "The study in r²SCAN has these doubts, which the hybrid hasn't tested. Two or more of the vacancy's holes can bond the anions around it in many ways, and the search began from few of those. In our tests on cations' vacancies a wider one lowered some states by over 1 eV, and changed the stable charges of 25 of 38, mostly by adding a positive one low in the gap. So at the charges that hold that many holes the energy may be too high, and a stable charge or a level may be missing or wrong.", "The remaining notes are on the crystal's structure and ground state.", "At its size, the gap in r²SCAN is typically 20 to 40% too narrow, by our tests, and can be under half the real one."], "on_the_method": {"known_error": "This sort of defect wasn't checked systematically, but donors' levels deeper than 0.1 eV were 0.3 eV from measured ones on average, and anion vacancies' 0.5 eV."}}, "run_times": {"this_property": ["Our DFT code, r²SCAN single point (10 atoms, 48 k-points): 8 s on 4 vCPUs (AMD EPYC).", "Our DFT code, HSE06 single point with band energies (10 atoms, 72 k-points, bands at 5 k-points): 91 s on 16 vCPUs (AMD EPYC).", "Our DFT code, r²SCAN single point with band energies (10 atoms, 90 k-points, bands at 4 k-points): 10 s on 4 vCPUs (AMD EPYC).", "Our DFT code, r²SCAN DFPT Γ-point phonons, permittivity and Born charges with their ground state (10 atoms, 120 k-points, 486-point k-mesh for the density and further k-points of its own for the field's response): 78 s on 16 vCPUs (AMD EPYC).", "Our DFT code, r²SCAN DFPT Γ-point phonons with their ground state (10 atoms, 420 k-points): 64 s on 16 vCPUs (AMD EPYC).", "pydefect, finite-size charge corrections, 10 runs: 2 s each on 4 vCPUs, summing to 20 s.", "Its runs, timed or not, include those on the perfect crystal, and the semilocal search for the defect's structures."]}}